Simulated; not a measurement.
{"material": "amorphous BaTiO₃ on GaN", "family": "amorphous insulators on GaN and silicon carbide", "design": {"channel": "GaN", "host": "Ti", "guest": "Ba", "share": 0.5, "nitrogen": 0}, "what": "one cell of amorphous BaTiO₃", "formula": "Ba20Ti20O60", "method": "Quenched from the melt with the learned potential PET-MAD, which also gave the vibrations, and relaxed with its cell in r²SCAN (our DFT code). The gap with vibrations is from one snapshot, so its difference from the gap at rest is noisy. A gap is at Γ. It passes over one filled level for every 20 anions, and up to as many empty ones that are spread over fewer than ten atoms. The optical permittivity is from r²SCAN in VASP.", "check_against_measurements": {"summary": "Barriers for holes were compared with 18 photoemission values from three groups, mostly of simple oxides on GaN. A change of insulator within one group's values was 0.63 eV off, against 1.03 eV for predicting no change, but among the metal oxides alone it was hardly better than predicting no change. Barriers for electrons failed the same check (1.6 eV off, no better than no change), and oxynitrides, the interface's own dipole and the other properties are unchecked.", "properties": {"barrier for holes": {"bar": "missed, with an error in a change of 0.63 eV, where 0.5 was allowed and predicting no change gives 1.03", "least_change_taken_as_resolved": "0.65 eV"}}, "failed": {"barrier for electrons": "an error in a change of 1.63 eV, against a bar of 0.50 and 1.60 for predicting no change"}}, "known_limit": "Against 12 measured cases on GaN and SiC, ten of this method's conduction edges were within about 0.8 eV, as often high as low. MgO's was about 3 eV too low, and that of an oxide of Al and Ti 1.5 eV too high. So a change in the barrier for electrons between insulators was no better than predicting none.", "caveats": ["By our own rule, a cell is partly crystallised if its cations' strongest Bragg peak is over half a perfect crystal's. Glassy ones have 0.15 to 0.4 of it, and some lie between.", "The hybrid's gaps of these glasses can miss those of real films by about 2 eV either way. Silica's is 9.9 eV against a measured 8.9 (Afanas'ev and Stesmans, 2000), and MgO's barriers on GaN are 2.3 eV for holes and 0.1 for electrons, against a measured 1.2 and 2.8 (Supardan and colleagues, 2019)."], "quench_ps": 13.8, "partly_crystallised": false, "density_g_cm3": 4.327, "optical_permittivity_zz": 3.362, "gap_ev": {"r2scan": 4.184, "hse06": 5.164, "dielectric_dependent_pbe0": 6.393, "dielectric_dependent_pbe0_with_vibrations": 6.02}, "cations": {"Ba": {"anions_around": 6.85, "median_bond_angstrom": 2.763}, "Ti": {"anions_around": 4.4, "median_bond_angstrom": 1.857}}, "largest_force_left_ev_angstrom": 0.057, "structure_from_learned_potential": {"lattice_angstrom": [[12.245, 0.0, 0.0], [0.0, 12.245, 0.0], [0.0, 0.0, 12.245]], "sites_fractional": [["Ba", 0.7104, 0.0569, 0.0696], ["O", 0.1916, 0.6501, 0.2831], ["O", 0.8036, 0.6767, 0.8652], ["Ti", 0.902, 0.3712, 0.3339], ["Ba", 0.6489, 0.2019, 0.4515], ["Ti", 0.5788, 0.5711, 0.187], ["Ti", 0.0351, 0.2106, 0.1581], ["Ba", 0.3246, 0.0815, 0.42], ["O", 0.9923, 0.822, 0.8022], ["O", 0.056, 0.8302, 0.2088], ["O", 0.7785, 0.2668, 0.0732], ["Ba", 0.6159, 0.6789, 0.7479], ["O", 0.6714, 0.8921, 0.2157], ["Ti", 0.7291, 0.9972, 0.6785], ["O", 0.3702, 0.9749, 0.9056], ["Ti", 0.7561, 0.2155, 0.7814], ["Ba", 0.4656, 0.1301, 0.7552], ["O", 0.4576, 0.6744, 0.2054], ["Ba", 0.4598, 0.9042, 0.1906], ["Ti", 0.9172, 0.6988, 0.778], ["O", 0.11, 0.9657, 0.0237], ["O", 0.2449, 0.4891, 0.7783], ["Ti", 0.4773, 0.8789, 0.8865], ["O", 0.1989, 0.7117, 0.7095], ["Ti", 0.4311, 0.4, 0.3307], ["Ba", 0.1639, 0.8924, 0.6215], ["O", 0.6117, 0.4278, 0.1258], ["O", 0.7554, 0.201, 0.6402], ["Ti", 0.5115, 0.8865, 0.5729], ["Ba", 0.9235, 0.3911, 0.9712], ["Ba", 0.1998, 0.4503, 0.1663], ["O", 0.9356, 0.2744, 0.4336], ["Ti", 0.0098, 0.9494, 0.1276], ["O", 0.2807, 0.8593, 0.3176], ["Ba", 0.9708, 0.0372, 0.8638], ["Ba", 0.9579, 0.0618, 0.4279], ["O", 0.5358, 0.7418, 0.5548], ["Ba", 0.3414, 0.3964, 0.6052], ["O", 0.0151, 0.1897, 0.0176], ["O", 0.1139, 0.5291, 0.5835], ["Ba", 0.933, 0.3857, 0.6195], ["O", 0.9923, 0.8465, 0.5088], ["O", 0.3801, 0.0961, 0.2103], ["O", 0.9983, 0.0727, 0.2181], ["O", 0.7728, 0.8094, 0.4448], ["Ti", 0.1814, 0.1603, 0.6646], ["Ti", 0.4069, 0.668, 0.0523], ["O", 0.1226, 0.2944, 0.7166], ["O", 0.5845, 0.8979, 0.9863], ["O", 0.1333, 0.3829, 0.9638], ["O", 0.5134, 0.4879, 0.7383], ["O", 0.8771, 0.6931, 0.6278], ["Ti", 0.455, 0.2161, 0.1789], ["O", 0.7417, 0.0665, 0.8197], ["O", 0.8858, 0.2716, 0.8118], ["Ti", 0.8569, 0.8332, 0.5672], ["Ba", 0.7127, 0.5893, 0.4439], ["O", 0.1661, 0.0543, 0.7661], ["O", 0.755, 0.0389, 0.3697], ["O", 0.5304, 0.3069, 0.601], ["O", 0.3311, 0.5515, 0.0315], ["O", 0.5158, 0.8832, 0.7418], ["O", 0.3176, 0.2784, 0.8498], ["O", 0.6037, 0.0237, 0.6021], ["O", 0.8588, 0.9912, 0.6052], ["O", 0.7006, 0.6314, 0.2238], ["Ti", 0.1414, 0.5805, 0.7159], ["O", 0.6362, 0.3024, 0.8151], ["Ba", 0.7442, 0.7585, 0.0551], ["Ba", 0.4776, 0.4104, 0.9488], ["O", 0.3196, 0.1833, 0.6204], ["Ba", 0.255, 0.1301, 0.0043], ["O", 0.54, 0.5076, 0.3324], ["Ba", 0.0394, 0.6532, 0.4316], ["O", 0.4148, 0.7444, 0.9149], ["O", 0.1741, 0.2308, 0.1785], ["O", 0.3921, 0.3631, 0.1902], ["Ti", 0.2014, 0.7825, 0.2229], ["O", 0.3722, 0.9174, 0.5574], ["O", 0.4537, 0.2613, 0.3724], ["Ti", 0.1977, 0.3591, 0.8371], ["O", 0.7206, 0.4648, 0.6212], ["O", 0.7544, 0.3517, 0.3086], ["O", 0.4638, 0.2096, 0.0357], ["O", 0.01, 0.5762, 0.7948], ["Ti", 0.6099, 0.3916, 0.6873], ["O", 0.5541, 0.6151, 0.0359], ["O", 0.98, 0.3526, 0.2028], ["Ba", 0.3872, 0.6785, 0.4052], ["O", 0.3245, 0.4652, 0.4028], ["O", 0.2895, 0.7757, 0.0988], ["Ba", 0.204, 0.8148, 0.9059], ["O", 0.5464, 0.9216, 0.4109], ["O", 0.1335, 0.0973, 0.5412], ["O", 0.6065, 0.1967, 0.2108], ["Ti", 0.692, 0.3158, 0.1755], ["O", 0.7371, 0.8519, 0.6842], ["O", 0.9084, 0.4997, 0.4031], ["Ti", 0.6884, 0.9129, 0.3594], ["O", 0.8845, 0.9333, 0.0538]]}, "structure_after_r2scan": {"lattice_angstrom": [[12.595, -0.055, 0.239], [-0.055, 12.262, -0.209], [0.239, -0.209, 11.597]], "sites_fractional": [["Ba", 0.7243, 0.0478, 0.0882], ["O", 0.1883, 0.6454, 0.2749], ["O", 0.8179, 0.6337, 0.8718], ["Ti", 0.8877, 0.3757, 0.3272], ["Ba", 0.6293, 0.181, 0.4611], ["Ti", 0.5743, 0.5766, 0.1891], ["Ti", 0.0247, 0.2104, 0.1631], ["Ba", 0.2612, 0.1968, 0.3708], ["O", 0.991, 0.8035, 0.8231], ["O", 0.0636, 0.8287, 0.2168], ["O", 0.766, 0.2721, 0.0787], ["Ba", 0.6174, 0.6615, 0.7681], ["O", 0.6788, 0.8706, 0.22], ["Ti", 0.7102, 0.9624, 0.7225], ["O", 0.3652, 0.9636, 0.8982], ["Ti", 0.7674, 0.2109, 0.7785], ["Ba", 0.4371, 0.1142, 0.7424], ["O", 0.4596, 0.6824, 0.2079], ["Ba", 0.4598, 0.9035, 0.2233], ["Ti", 0.9217, 0.684, 0.7769], ["O", 0.1112, 0.9606, 0.0197], ["O", 0.2469, 0.508, 0.7476], ["Ti", 0.4811, 0.8811, 0.8999], ["O", 0.1963, 0.7245, 0.6531], ["Ti", 0.4417, 0.4023, 0.3081], ["Ba", 0.1952, 0.9144, 0.5601], ["O", 0.5763, 0.4174, 0.1578], ["O", 0.7593, 0.2423, 0.6313], ["Ti", 0.5251, 0.8819, 0.5814], ["Ba", 0.9175, 0.3853, 0.9634], ["Ba", 0.198, 0.4512, 0.1666], ["O", 0.9448, 0.2869, 0.4211], ["Ti", 0.0142, 0.9449, 0.1335], ["O", 0.273, 0.8447, 0.3423], ["Ba", 0.9712, 0.0222, 0.8522], ["Ba", 0.9307, 0.0791, 0.4569], ["O", 0.5341, 0.7341, 0.568], ["Ba", 0.3837, 0.3962, 0.6041], ["O", 0.016, 0.1834, 0.0158], ["O", 0.1129, 0.5305, 0.5409], ["Ba", 0.9308, 0.4055, 0.6151], ["O", 0.9921, 0.8686, 0.5209], ["O", 0.3686, 0.0921, 0.1999], ["O", 0.9965, 0.0726, 0.2287], ["O", 0.7823, 0.8165, 0.4558], ["Ti", 0.1734, 0.1787, 0.6608], ["Ti", 0.4125, 0.6677, 0.0504], ["O", 0.1142, 0.3118, 0.7194], ["O", 0.5688, 0.9041, 0.0156], ["O", 0.1223, 0.4142, 0.9613], ["O", 0.5318, 0.4729, 0.7486], ["O", 0.893, 0.6876, 0.6166], ["Ti", 0.454, 0.1952, 0.1447], ["O", 0.7314, 0.0682, 0.8392], ["O", 0.9005, 0.2366, 0.8063], ["Ti", 0.8646, 0.8364, 0.5854], ["Ba", 0.7037, 0.6015, 0.4498], ["O", 0.1731, 0.0673, 0.7595], ["O", 0.7537, 0.0404, 0.3507], ["O", 0.542, 0.2776, 0.6404], ["O", 0.3419, 0.5472, 0.0339], ["O", 0.5602, 0.889, 0.7621], ["O", 0.3047, 0.3006, 0.8457], ["O", 0.6256, 0.0088, 0.6091], ["O", 0.8416, 0.9869, 0.6416], ["O", 0.7016, 0.6217, 0.2171], ["Ti", 0.146, 0.5893, 0.6743], ["O", 0.6889, 0.3295, 0.8368], ["Ba", 0.7535, 0.7507, 0.0499], ["Ba", 0.4782, 0.3991, 0.9488], ["O", 0.3056, 0.2015, 0.6012], ["Ba", 0.2403, 0.1304, 0.9893], ["O", 0.5247, 0.5293, 0.346], ["Ba", 0.0192, 0.6706, 0.4153], ["O", 0.4295, 0.7395, 0.9051], ["O", 0.1608, 0.235, 0.186], ["O", 0.3821, 0.3263, 0.176], ["Ti", 0.2046, 0.7794, 0.2251], ["O", 0.396, 0.9314, 0.6013], ["O", 0.4654, 0.2922, 0.3957], ["Ti", 0.1941, 0.388, 0.8292], ["O", 0.7202, 0.473, 0.6172], ["O", 0.7417, 0.34, 0.3214], ["O", 0.4625, 0.1839, 0.9939], ["O", 0.0219, 0.5708, 0.7675], ["Ti", 0.6363, 0.3793, 0.6966], ["O", 0.5575, 0.6066, 0.0296], ["O", 0.9667, 0.3553, 0.1884], ["Ba", 0.3641, 0.6604, 0.4225], ["O", 0.3194, 0.4499, 0.3724], ["O", 0.297, 0.7764, 0.0965], ["Ba", 0.2108, 0.8106, 0.8848], ["O", 0.5581, 0.915, 0.4199], ["O", 0.1179, 0.1217, 0.5312], ["O", 0.5926, 0.1855, 0.2045], ["Ti", 0.6746, 0.3108, 0.1866], ["O", 0.7615, 0.8222, 0.7276], ["O", 0.8934, 0.5077, 0.3945], ["Ti", 0.6985, 0.9082, 0.3647], ["O", 0.8921, 0.9236, 0.0624]]}, "run_times": ["r²SCAN and HSE06 on the channel's crystal in our DFT code (4 atoms): 11 s on 16 vCPUs (Intel Xeon).", "melt, quench and vibrations of the glass with PET-MAD, 6 runs (100 atoms): 1,839 to 3,179 s each on 4 vCPUs (AMD EPYC).", "r²SCAN relaxation of the glass in our DFT code, 6 runs (100 atoms): 161 to 1,033 s each on 16 vCPUs (AMD EPYC, Intel Xeon).", "levels of the glass in our DFT code, once with HSE06 and twice with dielectric-dependent PBE0, 6 runs (100 atoms): 462 to 707 s each on 16 vCPUs (AMD EPYC, Intel Xeon).", "melt and quench of the insulator on the channel with PET-MAD, 10 runs (277 atoms): 1,230 to 12,108 s each on 16 vCPUs (AMD EPYC, Intel Xeon).", "r²SCAN relaxation of the stack in our DFT code, 10 runs (367 atoms): 346 to 1,459 s each on 16 vCPUs (AMD EPYC, Intel Xeon)."]}